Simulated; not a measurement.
{"formula": "NaInBr2", "space_group": "Fd-3m", "property": "relaxed structure and formation energy", "method": {"name": "r²SCAN+rVV10", "program": "dft"}, "notes": ["A learned potential took the relaxation's first steps, and DFT finished it. No distortion of lower symmetry was looked for, except any that an order of spins or orbitals brings, so the crystal may be unstable against one.", "The hull is built from a list of measured and predicted phases of these elements, in the same method. Most of those were relaxed by a learned potential and then loosely by DFT, which in a few left the potential's cell as it was.", "The formation energy is relative to bcc Na, fcc In and solid Br₂.", "The gap of a halide in r²SCAN+rVV10 is typically 25 to 35% too narrow, by our tests."], "caution": "Some of these results are doubtful; see the notes after them.", "structure": {"origin_choice": 2, "cell": {"a": 12.5}, "sites": [["Na", "16c", 0, 0, 0], ["In", "16d", 0.5, 0.5, 0.5], ["Br", "32e", 0.2388, 0.2388, 0.2388]], "relaxed_in": "r²SCAN+rVV10", "before_relaxation": {"source": "a calculated one, made by putting other elements into a structure from the Materials Project or the Crystallography Open Database and relaxing it with the learned potential PET-OMat", "space_group": "Fd-3m", "origin_choice": 2, "cell": {"a": 12.782}, "sites": [["Na", "16c", 0, 0, 0], ["In", "16d", 0.5, 0.5, 0.5], ["Br", "32e", 0.24, 0.24, 0.24]]}}, "values": {"formation_energy_eV_per_atom": -1.214, "energy_above_hull_meV_per_atom": 56, "cohesive_energy_eV_per_atom": 2.9, "band_gap_eV": 2.44, "gap_is_direct": false, "least_direct_gap_eV": 3.14, "density_g_per_cm3": 4.05, "volume_Å3_per_atom": 30.51, "magnetic_order": "none", "dimensions_of_bonding": 3, "is_polar": false, "nearest_neighbours_Å": {"Na–Br": 2.99, "In–Br": 3.27}, "neighbours": {"Na": "6 Br at 2.99 Å [NaBr₆ octahedron, angles 85 to 95°]", "In": "6 Br at 3.27 Å [InBr₆ octahedron, angles 85 to 95°]", "Br": "3 Na at 2.99 Å and 3 In at 3.27 Å"}, "lowest_mixture_of_other_formulas": [{"formula": "InBr", "space_group": "Cmcm", "share_of_atoms": 0.5, "formation_energy_eV_per_atom": -0.741, "structure_is_from": "the Materials Project"}, {"formula": "NaBr", "space_group": "Fm-3m", "share_of_atoms": 0.5, "formation_energy_eV_per_atom": -1.8, "structure_is_from": "the Materials Project"}], "energy_above_that_mixture_meV_per_atom": 56}, "notes_on_the_results": {"notes": ["Through its 6 Br, Na shares edges with 6 Na and 6 In, and corners with 6 In. Through its 6 Br, In shares edges with 6 Na and 6 In, and corners with 6 Na.", "Another structure of this formula, one from Alexandria in space group R-3m, lies 6 meV per atom below the crystal. That structure has a formation energy of −1.220 eV per atom and 30.2 Å³ per atom, and is listed with 4 atoms in its primitive cell. On its own mesh of k-points, that structure's gap is 2.4 eV in r²SCAN+rVV10.", "No moments survive from a start with parallel spins.", "The band gap is indirect, from L to Γ. The least direct gap lies at L."], "on_the_method": {"known_error": "On compounds with a large volume per atom in our tests, it missed measured formation enthalpies by 0.06 eV per atom and volumes by 1.7% on average. Its competing phases and elements may have used any of our builds. Put on one zero, their energies agreed within 0.13 meV per atom in nine of ten, but about one magnetic run in fifty ended in another state."}}, "run_times": {"relaxation_and_ground_state": ["The learned potential PET-MAD, first guess at the structure, which DFT may not use (16 atoms): 9 s on 4 vCPUs (AMD EPYC).", "r²SCAN+rVV10 single point (16 atoms, 3×3×3 k-mesh, spin-polarised): 23 s on 4 vCPUs (Intel Xeon).", "r²SCAN+rVV10 relaxation (16 atoms, 3×3×3 k-mesh, 5 steps): 29 s on 4 vCPUs (Intel Xeon).", "r²SCAN+rVV10 relaxation (16 atoms, 5×5×5 k-mesh, 2 steps): 5 s on 16 vCPUs (AMD EPYC).", "r²SCAN+rVV10 single point with band energies, 2 runs (16 atoms, 3×3×3 k-mesh): 5 s (bands at 22 k-points) and 6 s (bands at 25 k-points) on 16 vCPUs (Intel Xeon).", "r²SCAN+rVV10 single point with band energies (16 atoms, 3×3×3 k-mesh, bands at 11 k-points): 17 s on 4 vCPUs (Intel Xeon).", "Together these used 9.5 vCPU-minutes."]}}